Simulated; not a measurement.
{"formula": "MnPO4", "space_group": "Pnma", "property": "vacancy", "of": {"defect": "O vacancy", "site": ["O", "8d", 0.1673, 0.5476, 0.2478], "charge": 0}, "method": {"name": "r²SCAN+U (U = 1.7 eV on Mn) supercell, relaxed in a fixed cell", "program": "dft", "known_error": ""}, "notes": ["It is in an antiferromagnetic supercell of 96 atoms that repeats every 11.3 Å.", "With a U, the energy of elemental O has a shift that is fitted to measured formation enthalpies.", "In the compound the chemical potential of O is at most its element's, and wherever it is lower, the vacancy costs less by as much.", "Only the neutral defect was calculated, though in a crystal with a gap a charged one may cost less.", "An element's sites are numbered in the order in which the structure lists them.", "The remaining notes are on the crystal's structure and ground state.", "In our tests on oxides, the gap in r²SCAN with a U missed measured ones by 0.5 eV on average, and was about as often too wide as too narrow.", "r²SCAN+U can choose the wrong magnetic order, or give one to a crystal that really has none."], "structure": {"cell": {"a": 9.681, "b": 5.941, "c": 4.812}, "sites": [["Mn", "4c", 0.2133, 0.25, 0.0839], ["P", "4c", 0.4023, 0.25, 0.6013], ["O", "4c", 0.0583, 0.25, 0.8505], ["O", "4c", 0.3773, 0.25, 0.2874], ["O", "8d", 0.1673, 0.5476, 0.2478]], "relaxed_in": "r²SCAN+U (U = 1.7 eV on Mn)", "starting_structure": "a calculated one from the Open Quantum Materials Database"}, "values": {"formation_energy_with_its_atom_put_in_its_element_eV": 3.0, "element_as": "O₂'s fitted energy", "change_of_net_moment_muB": 2.0}, "ground_state": {"method": "r²SCAN+U", "program": "dft", "energy_above_hull_meV_per_atom": 16, "magnetic_order": "antiferromagnetic"}, "notes_on_the_results": {"notes": ["Of the sites that DFT relaxed, the cheapest is O3.", "Relaxing moves the nearest atom, P, by 0.84 Å outwards. The distances that shorten by 0.4 Å or more, to under 3.6 Å, are 1 O–P from 3.23 to 1.67 Å, 1 P–P from 3.65 to 2.84 Å, 2 Mn–O from 3.98 to 3.53 Å, 1 O–P from 3.54 to 3.10 Å, 1 O–P from 3.70 to 3.15 Å, 1 O–O from 3.05 to 2.52 Å and 2 more, which may include new bonds. One further O atom moves by 0.8 Å.", "The crystal's gap in r²SCAN+U is 1.49 eV, and the vacancy leaves 2.0 electrons in it, about 0.9 eV above the valence band. Further filled levels lie up to about 0.3 eV above the valence band.", "Taken as a simple anion's, the vacancy frees two electrons. A U can hold them on single atoms, so relaxations were started with them on chosen atoms, and with none chosen. In the lowest, they go mainly to 1 Mn at 2.0 Å and 1 Mn at 4.3 Å from the empty site. The moment within those atoms' spheres is 4.0 μB, against 3.3 in the crystal. Of the three starts, one ended in that state. The start on 1 Mn at 2.0 Å and 1 Mn at 3.6 Å ended with them partly on 1 Mn at 3.6 Å and 1 Mn at 4.3 Å, 0.05 eV higher, and with a net moment of 0.0 μB in the cell against the lowest's 2.0. The start with none chosen ended with them partly on 1 Mn at 4.2 Å and 1 Mn at 4.3 Å, at about the same energy, and with a net moment of 0.0 μB in the cell against the lowest's 2.0. Other placements may be lower.", "A learned potential (PET-OMat) gave DFT its first guesses. It also pushed the atoms around this vacancy to look for other minima, and the lowest that it reached in that way led DFT to the form that counts. Such a search can miss a still lower one. Also relaxed: O2 from a pushed guess, 0.89 eV higher (its largest move is P's 0.85 Å and its highest filled level lies about 1.1 eV above the valence band). A further site was relaxed only with that potential, which can't rule out O1.", "The remaining notes are on the crystal's structure and ground state.", "The crystal lies 16 meV per atom above another structure of this formula, one built by analogy with a form of MnAsO₄, in space group P2_1/c."]}, "run_times": {"this_property": ["The learned potential PET-OMat, relaxations of a supercell with a vacancy (95 atoms, 3 defect positions): 2.5 min on 16 vCPUs (Intel Xeon).", "r²SCAN+U relaxation in a fixed cell, 7 runs (4 k-points, spin-polarised): from 47 s (95 atoms, 9 steps) to 3.1 min (96 atoms, 8 steps) on 16 vCPUs, summing to 16 min.", "r²SCAN+U single point, 2 runs (24 atoms, spin-polarised): 24 s (16 k-points) and 49 s (64 k-points) on 4 vCPUs (Intel Xeon).", "r²SCAN+U single point, 2 runs (16 k-points, spin-polarised): 2.2 min (96 atoms) and 3.5 min (95 atoms) on 16 vCPUs (Intel Xeon).", "Together these used 6.5 vCPU-hours.", "Its runs, timed or not, include those on the perfect crystal, but not any shared ones behind its element's energy."]}}